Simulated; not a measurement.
{"formula": "TaNiP2", "space_group": "Pnma", "property": "orbital make-up of the electronic states", "method": {"name": "r²SCAN, with Löwdin's projections of the states", "program": "our DFT code", "known_error": "In our tests on 61 crystals, our DFT code and VASP agreed within 0.05 eV on a centre and 1 point on a share nine times in ten, but another choice of orbitals often changes a share by 10 to 60% of itself, and typically moves a centre by 0.1 eV, or by 0.3 for an early metal's d and 0.7 for a metal's p."}, "notes": ["Our DFT code projects the states on free atoms' orbitals, made orthogonal by Löwdin's method, and our own script averages over energy, so counts and shares are approximate.", "A shell's centre is the mean energy of the middle 80% of its filled states, over all its element's atoms, and its marks are the means around their 10% and 90% points. Its count includes its share of the bonds, so a formally empty shell has one too.", "Energies are from the Fermi level, and states are counted down to −12 eV, or −17 for Ta 5d and P 3p. A shell may have gaps between its marks, so its centre is a mean and needn't be a level. Weight in a distant band can pull a mark far out, and the centre too.", "Densities of states are of both spins, and are converged to about 5%, except beside narrow peaks and in dips. Those at the Fermi level are averaged over about 0.1 eV, so beside a steep edge they take in its tail.", "The rest of the states lies in shells that aren't named, such as most elements' outer s, or in no orbital, as between the atoms. Most metals' empty p shells aren't projected on, so their neighbours' counts and shares take in part of that weight.", "These states are calculated without spin–orbit coupling, which would split Ta 5d."], "values": {"filled_shells": {"Ta 5d": {"electrons_per_atom": 4.2, "centre_eV": -3.73, "lower_mark_eV": null, "upper_mark_eV": -1.0}, "Ni 3d": {"electrons_per_atom": 8.8, "centre_eV": -2.83, "lower_mark_eV": -4.9, "upper_mark_eV": -1.3}, "P 3p": {"electrons_per_atom": 3.6, "centre_eV": -4.82, "lower_mark_eV": -7.7, "upper_mark_eV": -1.8}}, "states_at_the_fermi_level_per_eV_per_atom": 0.26, "mean_states_per_eV_per_atom_in_ranges_from_the_fermi_level": {"−1.5 to 0 eV": 0.48, "−0.3 to 0 eV": 0.28, "0 to 0.3 eV": 0.3, "0 to 1.5 eV": 0.36}, "shares_at_the_fermi_level_percent": {"Ni 3d": 33, "P 3p": 29, "Ta 5d": 29, "the rest": 10}, "states_at_the_fermi_level_per_eV_per_atom_of_its_element": {"Ta 5d": 0.3, "Ni 3d": 0.34, "P 3p": 0.15}}, "structure": {"cell": {"a": 5.401, "b": 3.327, "c": 12.148}, "sites": [["Ta", "4c", 0.0136, 0.25, 0.1702], ["Ni", "4c", 0.0207, 0.25, 0.414], ["P", "4c", 0.1397, 0.25, 0.6904], ["P", "4c", 0.1934, 0.25, 0.9642]], "relaxed_in": "r²SCAN", "starting_structure": "a calculated one from the Materials Project"}, "ground_state": {"method": "r²SCAN", "program": "our DFT code", "energy_above_hull_meV_per_atom": 8, "magnetic_order": "none"}, "notes_on_the_results": {"notes": ["Part of Ta 5d lies far down, among the s bands, which pull its lower mark down to −9.3 eV, so that isn't given as a value.", "Within 1.5 eV of the Fermi level the density of states, per eV and atom and averaged over about 0.1 eV, is highest (0.89) at −1.45 eV. Within 1.5 eV of the Fermi level it is lowest (0.23) at −0.45 eV."]}, "run_times": {"this_property": ["Our DFT code, r²SCAN single point with density of states (16 atoms, 231 k-points, 1,440-point k-mesh for the density of states): 42 s on 16 vCPUs (AMD EPYC)."]}}